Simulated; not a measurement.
{"formula": "GaAl7N8", "space_group": "Cm", "property": "spontaneous polarisation and its reversal", "method": {"name": "r²SCAN, by the Berry phase along a path from a relaxed non-polar structure, at 0 K", "program": "The DFT code, with our own scripts for that structure, the path, the branch and the barrier", "known_error": "No measurement tests this route's polarisation, but those of 22 ferroelectric phases were typically 28% from the measured ones in our tests."}, "notes": ["The polarisation by this route is the change from the reference, a non-polar structure halfway to the reversed crystal, on the one branch that the Berry phase follows over 7 points of a path from there to the crystal, which are interpolated and not relaxed. It is the charge that this route carries, and one that moves other atoms, or turns whole molecules, can give another size or the opposite sign.", "A reference has to be non-polar with this model's order of the atoms, which can rule out the usual route, so the disordered alloy's barrier may be far lower. Two orders of one nitride alloy gave us 169 and 404 meV per atom.", "The components add as vectors along the cell's oblique axes, and so aren't projections.", "The reference was relaxed with its symmetry held, and is given with its own axes, origin and order of sites.", "The ideal field comes from the path's steepest slope of the energy against the polarisation, with the whole crystal turning over at once. Real crystals switch at far lower fields, by moving the walls between domains, if they don't break down first.", "Of four far references that were found, DFT was given only the two that a learned potential, PET-OMat, chose after relaxing each itself. No value here is the potential's.", "The remaining notes are on the crystal's structure and ground state.", "The gap in r²SCAN is typically 20 to 30% too narrow, by our tests."], "caution": "Some of these results are doubtful; see the notes after them.", "values": {"spontaneous_polarisation_μC_per_cm2": null, "switching_barrier_upper_bound_meV_per_atom": 378, "polar_well_depth_upper_bound_meV_per_atom": 218, "ideal_switching_field_upper_bound_MV_per_cm": 154, "polarisation_by_this_route_μC_per_cm2": 135, "its_components_along_the_axes_μC_per_cm2": {"a": -135, "c": 0.0}, "quanta_between_branches_μC_per_cm2": {"a": 95.3, "c": 70.1}, "shifts_along_the_polarisation_Å": {"Ga": 0.61, "Al1": 0.58, "Al2": 0.6, "Al3": 0.61, "Al4": 0.6, "Al5": 0.6, "N1": 0.04, "N2": 0.01, "N3": 0.01, "N4": -0.02, "N5": -0.01, "N6": -0.01}, "reference_band_gap_eV": 4.22, "reference_energy_above_the_crystal_meV_per_atom": 218, "reference_structure": {"space_group": "Cmmm", "cell": {"a": 5.744, "b": 8.126, "c": 5.745}, "sites": [["Ga", "2a", 0, 0, 0], ["Al", "2b", 0.5, 0, 0], ["Al", "2c", 0.5, 0, 0.5], ["Al", "2d", 0, 0, 0.5], ["Al", "8m", 0.25, 0.25, 0.2514], ["N", "4i", 0, 0.2546, 0], ["N", "4j", 0, 0.2488, 0.5], ["N", "8o", 0.2533, 0, 0.2542]]}}, "structure": {"cell": {"a": 10.018, "b": 6.231, "c": 7.364, "beta": 132.88}, "sites": [["Ga", "2a", 0, 0, 0], ["Al", "2a", 0.0854, 0, 0.6667], ["Al", "2a", 0.5012, 0, 0.0005], ["Al", "2a", 0.5827, 0, 0.666], ["Al", "4b", 0.2511, 0.2502, 0.5007], ["Al", "4b", 0.3348, 0.2494, 0.1681], ["N", "2a", 0.3109, 0, 0.0007], ["N", "2a", 0.3929, 0, 0.6667], ["N", "2a", 0.8053, 0, 1], ["N", "2a", 0.8928, 0, 0.6602], ["N", "4b", 0.0613, 0.2506, 0.5007], ["N", "4b", 0.1471, 0.2547, 0.1709]], "relaxed_in": "r²SCAN", "starting_structure": "an ordered model of a disordered alloy, made by putting other elements into a structure from the Materials Project or the Crystallography Open Database and relaxing it with the learned potential PET-OMat"}, "ground_state": {"method": "r²SCAN", "program": "dft", "energy_above_hull_meV_per_atom": 3, "magnetic_order": "none"}, "notes_on_the_results": {"notes": ["The polarisation is given as this route's and not as the crystal's, since a path with a barrier of over 300 meV per atom doesn't show that a field could reverse the crystal.", "The shifts of the crystal's sites run from the reference to the crystal, and are measured from the mean of the N atoms. The largest shift in any direction is 0.75 Å, of Al.", "The path has a hump, 50% of the way from the crystal to the reference. It may be far smaller or absent on a better path, and another route could be easier. Without the hump, the barrier would be the reference's own height.", "The path has a gap at every point that was calculated.", "Another reference, in space group Fm-3m, lies 219 meV per atom above the crystal. Its unrelaxed path's barrier is 378 meV per atom. It gives the same polarisation.", "Another reference, in space group P-1, lies 420 meV per atom above the crystal. Its unrelaxed path's barrier is 420 meV per atom. By that route the polarisation would be 63.6 μC/cm² along −a, since other atoms end in other places, and so more or less charge is carried across the crystal.", "The search went on to far references, which take a large shear, or a shift of over 1.2 Å for some atom or 0.56 Å as a root mean square. Their paths' values are printed only for comparison, since a real crystal may well not switch by so long a route.", "A far one, in space group C2/m, lies 478 meV per atom above the crystal. Its unrelaxed path's barrier is 527 meV per atom, and it carries 99.8 μC/cm².", "A far one, in space group P-1, lies 420 meV per atom above the crystal. Its unrelaxed path's barrier is 631 meV per atom, and it carries 155 μC/cm²."]}, "run_times": {"this_property": ["r²SCAN relaxation, 8 runs (16 atoms): from 3 s (60 k-points, 2 steps) to 14 s (4×4×4 k-mesh, 13 steps) on 16 vCPUs (AMD EPYC), summing to 67 s.", "r²SCAN relaxation, 2 runs (16 atoms): 7 s (75 k-points, 7 steps) and 9 s (60 k-points, 5 steps) on 4 vCPUs (AMD EPYC).", "r²SCAN single point, 3 runs (16 atoms): from 6 s to 8 s (both of those: 245 k-points) on 16 vCPUs (AMD EPYC), summing to 21 s.", "r²SCAN single point, 2 runs (16 atoms): 5 s (7×7×7 k-mesh) and 9 s (300 k-points) on 4 vCPUs (AMD EPYC).", "r²SCAN single point with band energies, 4 runs (16 atoms): from 4 s (60 k-points, bands at 102 k-points) to 8 s (64 k-points, bands at 202 k-points) on 16 vCPUs (AMD EPYC), summing to 25 s.", "r²SCAN single point with band energies, 10 runs (16 atoms): from 5 s (4×4×4 k-mesh, bands at 9 k-points) to 11 s (64 k-points, bands at 15 k-points) on 4 vCPUs (AMD EPYC), summing to 67 s.", "r²SCAN single point with Berry-phase polarisation, 22 runs (16 atoms, 5×5×5 k-mesh): 9 to 31 s each on 4 vCPUs (AMD EPYC), summing to 8.9 min.", "r²SCAN single point with Berry-phase polarisation, 16 runs (16 atoms, 5×5×5 k-mesh): 9 to 18 s each on 16 vCPUs (AMD EPYC), summing to 3.3 min.", "The learned potential PET-OMat, screening of polarisation-switching paths (16 atoms, 4 paths): 31 s on 4 vCPUs (AMD EPYC).", "Together these used 2.1 vCPU-hours."]}}